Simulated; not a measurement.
{"formula": "Ge(SO3)2", "space_group": "P2_1/c", "property": "point defect", "of": {"defect": "Al on Ge's site"}, "method": {"name": "HSE06 supercell at one k-point, with the atoms held where r²SCAN left them after a search in PBEsol, and corrected for its size", "program": "VASP 6.6.1, with our DFT code for the band gap and the permittivities, and pydefect 0.10.1 for the correction", "known_error": "Only two deep acceptors' levels were checked, which were 0.06 and 0.13 eV deeper than measured; it binds localised holes less deeply than our study in r²SCAN, by up to 2 eV in the widest gaps."}, "notes": ["Charges from +3 to −1 were calculated, in a supercell of 72 atoms whose images lie 9.8 Å apart. There, at one mean-value k-point, away from Γ, VASP relaxed 16 defect structures with PBEsol, and then, with r²SCAN, the best at each charge that the defect held. A relaxation stops, often at its first step in the second functional, once it is predicted to gain under 4 meV more in the first or 8 meV in the second, and that gain is counted. One that runs out of steps may have up to 50 meV left. The size correction (after Kumagai and Oba) uses a static permittivity of 6.0 to 8.7 by axis.", "Each charge's spin was chosen at a k-point that splits degenerate levels, and in PBEsol unless another came close there, so a higher one may be the true one. Only the nearest neighbours are listed, so longer bonds may be left out.", "The remaining notes are on the crystal's structure and ground state.", "The gap in r²SCAN is typically 20 to 30% too narrow, by our tests."], "caution": "Some of these results are doubtful; see the notes after them.", "structure": {"cell": {"a": 4.907, "b": 6.643, "c": 8.67, "beta": 123.88}, "sites": [["Ge", "2a", 0, 0, 0], ["S", "4e", 0.32, 0.1866, 0.8086], ["O", "4e", 0.206, 0.0934, 0.2457], ["O", "4e", 0.2771, 0.1717, 0.9733], ["O", "4e", 0.3035, 0.7152, 0.5857]], "relaxed_in": "r²SCAN", "starting_structure": "a guess, made by putting other elements into another crystal's structure, and relaxing or resizing it with learned potentials"}, "values": {"host_band_gap_eV": 5.07, "stable_charges": null, "transition_levels": [{"charges": "+2/0", "above_valence_band_eV": null, "below_conduction_band_eV": null}, {"charges": "0/-1", "above_valence_band_eV": 1.36, "below_conduction_band_eV": 3.71}]}, "ground_state": {"method": "r²SCAN", "program": "our DFT code", "energy_above_hull_meV_per_atom": 32, "magnetic_order": "none"}, "notes_on_the_results": {"notes": ["VASP then ran HSE06 on three of the defect's structures and on the perfect cell, with the atoms held. Those are the states that were stable in r²SCAN or might become so, and the hybrid hasn't tested any other charge. The valence-band top is the perfect cell's highest level, moved by r²SCAN's step from its k-point to the true top, and the gap of 5.1 eV is HSE06's by our DFT code.", "The study in r²SCAN has these doubts. At a charge of +2, but for the move of the valence-band top to HSE06's, holes are bound hardly more deeply than in the perfect crystal, if at all, and may lie on the host. So that charge isn't counted. By this method a hole also traps itself in the perfect crystal, by 1.32 eV, so no more than the rest of its depth binds it to the defect. Whether a charge more positive than 0 is stable isn't known, since that turns on an energy that this method can't give. The hybrid ran only on its structures, so a level beside a charge of +2 isn't settled here either.", "As the Fermi level rises through the gap, the defect's charge seems to go from +2 to 0, then −1. (+2/0) isn't settled: at a charge of +1, a further electron may well be held like the one before it, but this method can't show by how much. Whatever that state's energy, the charges +2 and 0 cross 0.58 eV above the valence-band top and 4.48 eV below the conduction-band bottom. The charge of 0 may not be stable at all, since the state at a charge of +1 may lie lower. (0/−1) lies 1.36 eV above the valence-band top and 3.71 eV below the conduction-band bottom.", "Counting from the valence-band top, the study from r²SCAN's energies, in the same gap, has (+2/0) unsettled at 0.30 eV; (0/−1) at 2.18 eV. That study's energy at a charge of 0 isn't plain r²SCAN's, whose self-interaction tends to spread a carrier. The trapped hole's energy is taken from its orbital, as calculated in the same structure without that carrier. Not all of that study's levels are settled.", "At a charge of −1, it has 6 O at 1.89 Å, where Ge had 6 O at 1.89 Å. At a charge of 0, with one unpaired electron and 96% of the atoms' spin on one S and three O, it has 6 O at 1.84 to 1.99 Å, where Ge had 6 O at 1.89 Å. At a charge of +2, with three unpaired electrons, it has 6 O at 1.81 to 1.99 Å, where Ge had 6 O at 1.89 Å.", "With self-interaction taken out, the study in r²SCAN traps a hole 2.18 eV from the valence-band top, at a charge of 0. Methods can differ by half an eV or more on such a carrier, even on one structure.", "In r²SCAN another spin lay about as low at a charge of +2. The hybrid wasn't run with that spin, so such a charge may be more stable than it seems here.", "HSE06 often makes so wide a gap too narrow, by a few tenths of an eV or, in the widest, by over 2 eV, so levels may lie further from one edge or both than is given, and one just inside the true gap may be missed."]}, "run_times": {"this_property": ["Our DFT code, r²SCAN single point (18 atoms, 48 k-points): 13 s on 4 vCPUs (Intel Xeon).", "Our DFT code, HSE06 single point with band energies (18 atoms, 24 k-points, bands at 1 k-point): 39 s on 16 vCPUs (AMD EPYC).", "Our DFT code, r²SCAN single point with band energies (18 atoms, 72 k-points, bands at 4 k-points): 13 s on 4 vCPUs (AMD EPYC).", "Our DFT code, r²SCAN DFPT Γ-point phonons, permittivity and Born charges with their ground state (18 atoms, 48 k-points, further k-points of its own for the field's response): 35 s on 16 vCPUs (AMD EPYC).", "pydefect, finite-size charge corrections, 26 runs: 2 to 6 s each on 4 vCPUs, summing to 77 s.", "Its runs, timed or not, include those on the perfect crystal, and the semilocal search for the defect's structures."]}}